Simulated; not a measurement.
{"formula": "Zn2SeS", "space_group": "R3m", "property": "large polarons", "method": {"name": "r²SCAN, by Fröhlich's model and Feynman's solution of it, from the band masses, the Born charges and the vibrations at Γ", "program": "dft", "known_error": "In our tests on six simple semiconductors and halides, the electrons' coupling lay within 20% of the value that follows from measurements in five (listed by Devreese, arXiv:cond-mat/0004497) and was half of it in CuCl (whose measured phonon we took from memory), and holes, edges of d or f bands and compounds of Pb, Bi or Po weren't tested."}, "notes": ["Spin–orbit coupling is left out. Where the edge is made of the p, d or f levels of Se, it can change a mass severalfold, and the other values change with the mass.", "Masses are in electron masses, at the polar phonons' energy from each band edge, and α is the Fröhlich coupling. The model leaves out short-range forces, which can trap a carrier whatever its α.", "The remaining notes are on the crystal's structure and ground state.", "The gap in r²SCAN is typically 20 to 30% too narrow, by our tests."], "structure": {"cell": {"a": 3.908, "c": 19.163}, "sites": [["Zn", "3a", 0, 0, 0], ["Zn", "3a", 0, 0, 0.4926], ["Se", "3a", 0, 0, 0.6207], ["S", "3a", 0, 0, 0.1216]], "relaxed_in": "r²SCAN", "starting_structure": "a calculated one from the Materials Project"}, "values": {"electron_frohlich_coupling": 0.466, "electron_polaron_binding_meV": 17, "electron_polaron_mass_m_e": 0.18, "hole_frohlich_coupling": 0.902, "hole_polaron_binding_meV": 33, "hole_polaron_mass_m_e": 0.7, "mean_longitudinal_polar_phonon_meV": 36}, "ground_state": {"method": "r²SCAN", "program": "dft", "energy_above_hull_meV_per_atom": 13, "magnetic_order": "none"}, "notes_on_the_results": {"notes": ["ε∞ is 5.91 and ε₀ is 9.07, and 1/ε∞ − 1/ε₀, as a mean over directions, is 0.0590. The longitudinal polar modes that screen most lie between 29 and 41 meV.", "Electrons, at Γ: the conductivity mass is 0.17, and α uses ⟨√m⟩² = 0.17. Summed over the polar modes, α is 0.47, and with a mean phonon of 36 meV the length √(ħ/2mω) is 25.2 Å. The polaron is bound by 17.0 meV, and its mass is 0.18.", "Holes, at Γ: the conductivity mass is 0.59, and α uses ⟨√m⟩² = 0.62, over 2 bands. Summed over the polar modes, α is 0.90, and with a mean phonon of 36 meV the length √(ħ/2mω) is 13.0 Å. The polaron is bound by 33.2 meV, and its mass is 0.70. With the band's anisotropy, the coupling is taken to add to the polaron's mass as α = 1.01 would in a round band. By direction and band, the masses run from about 0.14 to 3.5 or more, so one mass stands for them only roughly."]}, "run_times": {"this_property": ["r²SCAN DFPT Γ-point phonons, permittivity and Born charges with their ground state (4 atoms, 196 k-points, 196-point k-mesh for the density and further k-points of its own for the field's response): 41 s on 4 vCPUs (AMD EPYC).", "r²SCAN single point with band energies (4 atoms, 108 k-points, bands at 56 k-points): 7 s on 4 vCPUs (AMD EPYC).", "Together these used 3.2 vCPU-minutes."]}}